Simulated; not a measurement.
{"material": "amorphous Zr₆₉Y₃₁ oxide", "family": "amorphous high-κ oxides", "design": {"base": "Zr", "second": "Y", "second_percent": 31, "third": null, "third_percent": 0, "fourth": null, "fourth_percent": 0, "nitrogen": 0}, "nominal_atomic_percent": {"O": 64.85, "Y": 10.9, "Zr": 24.25}, "method": "The learned potential PET-MAD-S 1.6 cooled 6 melts of about 99 atoms (starting temperature 4000 to 4400 K) at 88 to 790 K/ps, with its pressure corrected to DFT's, to 45% of their starting temperature, and then to 300 K in a few ps. r²SCAN+rVV10 then relaxed each glass's atoms and volume at 0 K. Springs kept the hot anions from pairing. So fast a quench leaves more disorder than a real glass has, and the composition may really crystallise or unmix. VASP then calculated the cells in r²SCAN+rVV10 at one k-point, without spin. A cell counts as relaxed if no force is over 0.15 eV/Å. A learned potential proposes how the ions follow a strain or a field, and directions in which it slides are pinned. That can leave one cell's modulus a fifth too high. The moduli are Voigt's averages, an upper bound. Neighbours are counted within 1.32 times the cation's usual distance to its three nearest anions, and their means are over the cations. The mean bond length averages each kind of bond's median. The formation energy is from the elements' crystals and molecules, whose runs had their own cutoff and k-meshes, with no correction. The electrons' responses are plain r²SCAN's. The spectrum is of independent electrons on a finer mesh, with the empty bands raised by HSE06's shift. Tauc's line is fitted where α is 30,000 to 200,000 per cm, and no gap is given where it ends well below the cells' lowest transitions. The index is at 633 nm, from ε∞ in a finite field, with that spectrum's dispersion.", "check_against_measurements": {"summary": "Against measurements on dense films and bulk glasses of oxides and oxynitrides, this method's mean error, and its root-mean-square error in a change, were: density 1% low and 5% (45 cases); Young's modulus 18% low and 21% (29 cases); index 1% high and 3% (34 cases); dielectric constant κ 3% low and 37% (76 cases); Tauc gap 13% low and 23% (31 cases, and 1 with no value). Over amorphous materials of all sorts, they were 1% high and 2% for 50 bond lengths, and 1% high and 13% for 53 coordination numbers. No formation energy or thermal conductivity was compared.", "properties": {"density": {"bar": "met", "least_change_taken_as_resolved": "12%"}, "Young's modulus": {"bar": "missed, with an error in a change of 21% (23% among films), against a bar of 11% and 64% for predicting no change", "least_change_taken_as_resolved": "26%"}, "refractive index": {"bar": "missed, with an error in a change of 4.1% among films, against a bar of 3.5% and 19% for predicting no change", "least_change_taken_as_resolved": "7%"}, "dielectric constant κ": {"bar": "missed, with an error in a change of 37% (45% among films), against a bar of 15% and 90% for predicting no change", "least_change_taken_as_resolved": "57%"}, "Tauc gap": {"bar": "missed, with an error in a change of 23%, against a bar of 9% and 39% for predicting no change", "least_change_taken_as_resolved": "26%"}, "mean bond length": {"bar": "missed, with an error in a change of 2.7% among films, against a bar of 2% and 22% for predicting no change", "least_change_taken_as_resolved": "4%"}, "mean coordination number": {"bar": "missed, with an error in a change of 13% (15% among films), against a bar of 10% and 69% for predicting no change", "least_change_taken_as_resolved": "17%"}}}, "known_limit": "In the comparison with measurements, five of nine films with much La or Zr had a calculated κ of 1.6 to 1.8 times the measured one, though two of LaLuO₃ had a third too little. So a rise in κ that comes from adding either may not be real.", "caution": "Some of these results are doubtful; see the notes after them.", "density_g_per_cm3": {"mean": 5.394, "standard_error": 0.046, "cells": 5}, "youngs_modulus_gpa": {"mean": 121.183, "standard_error": 3.568, "cells": 5}, "refractive_index": {"mean": 2.124, "standard_error": 0.011, "cells": 4}, "static_dielectric_constant": {"mean": 22.653, "standard_error": 1.061, "cells": 4}, "tauc_gap_ev": {"mean": 5.076, "standard_error": 0.034, "cells": 4}, "mean_coordination": {"mean": 6.454, "standard_error": 0.057, "cells": 5}, "mean_bond_length_angstrom": {"mean": 2.187, "standard_error": 0.003, "cells": 5}, "formation_energy_ev_per_atom": {"mean": -3.719, "standard_error": 0.008, "cells": 5}, "reuss_lower_bound_on_youngs_modulus_gpa": 103.981, "neighbours": {"O": {"Y": {"number": 1.118, "median_distance_angstrom": 2.308}, "Zr": {"number": 2.38, "median_distance_angstrom": 2.13}}, "Y": {"O": {"number": 6.648, "median_distance_angstrom": 2.308}}, "Zr": {"O": {"number": 6.367, "median_distance_angstrom": 2.13}}}, "spectrum": {"note": "Near and below the gap it includes the defect states that so fast a quench leaves.", "photon_energy_ev": [4.1, 4.6, 5.1, 5.6, 6.1, 6.6, 7.1, 7.6, 8.1], "epsilon_2": [0.0, 0.0, 0.026, 0.414, 1.445, 3.029, 4.42, 5.22, 5.641]}, "notes_on_the_results": {"remarks": ["1 of the 6 melts showed Bragg peaks at first, and ended amorphous only when cooled again, faster.", "1 of the 6 melts ended with crystallites or stacked layers, and is left out.", "HSE06's highest filled and lowest empty levels at Γ, which may be a defect's, lie 4.67, 5.03, 5.02, 5.03 eV apart in the cells. It puts the six levels on each side of the gap 1.10 eV further apart, on average, than r²SCAN does.", "Tauc's line is fitted to the cells' mean r²SCAN spectrum of independent electrons, raised by that much, where α is 30,000 to 200,000 cm⁻¹. α first reaches 10,000 cm⁻¹ at 5.25 eV and 100,000 cm⁻¹ at 5.90 eV.", "The cells' own indices are 2.156, 2.122, 2.109, 2.107, and those cells' mean density is 5.384 g/cm³."]}, "run_times": ["melt and quench on the learned potential PET-MAD-S 1.6 (with VASP's single points, to correct its pressure), 6 runs (97 to 102 atoms): 4,230 to 7,935 s each on 4 vCPUs (AMD EPYC, Intel Xeon).", "r²SCAN+rVV10 relaxation in VASP, 5 runs (97 to 102 atoms): 336 to 968 s each on 16 vCPUs (AMD EPYC, Intel Xeon).", "r²SCAN response to a field in VASP, 4 runs (97 to 102 atoms): 1,248 to 2,754 s each on 16 vCPUs (AMD EPYC, Intel Xeon).", "r²SCAN+rVV10 force constants in VASP, 4 runs (97 to 102 atoms): 544 to 958 s each on 16 vCPUs (AMD EPYC, Intel Xeon).", "r²SCAN+rVV10 elastic constants in VASP, 5 runs (97 to 102 atoms): 725 to 1,456 s each on 16 vCPUs (AMD EPYC, Intel Xeon).", "HSE06 levels in VASP, 4 runs (97 to 102 atoms): 215 to 412 s each on 16 vCPUs (AMD EPYC, Intel Xeon).", "r²SCAN optical spectrum in VASP, 4 runs (97 to 102 atoms): 606 to 1,021 s each on 16 vCPUs (AMD EPYC, Intel Xeon)."]}